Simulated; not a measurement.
{"formula": "CuHPO4", "space_group": "R-3", "property": "surface energy and band edges", "of": {"face": "(0 2 -2 1)", "termination": "H (out of HPO), with O (out of HPO) at 0.58 Å, 2 O at 1.38 Å, O at 1.50 Å, HP (out of HPO) at 1.81 Å, Cu at 2.05 Å, CuO at 2.19 Å, PO (out of HPO) at 2.40 Å, O at 2.53 Å, O at 2.69 Å, CuO at 2.84 Å, P at 3.05 Å, 3 O at 3.27 Å, H at 3.58 Å, H at 3.67 Å, 3 O at 3.97 Å, P at 4.19 Å, CuO at 4.40 Å, O at 4.55 Å, O at 4.72 Å and HPO at 4.83 Å beneath it as cut"}, "method": {"name": "r²SCAN on a slab", "program": "dft"}, "notes": ["The cut isn't flat, but goes round some atoms.", "The cut breaks 7.8 Cu–O (1.93 to 2.39 Å) bonds per nm², besides 1.9 H···O (1.80 Å) hydrogen bonds, for the two new faces together.", "The slab is bare and stoichiometric. A learned potential (PET-OMat) chose its cut and starting positions, from which r²SCAN relaxed it.", "The remaining notes are on the crystal's structure and ground state.", "r²SCAN can choose the wrong magnetic order, or give one to a crystal that really has none."], "caution": "Some of these results are doubtful; see the notes after them.", "values": {"surface_energy_J_per_m2": null, "ionisation_energy_eV": null, "electron_affinity_eV": null}, "structure": {"cell": {"a": 16.051, "c": 6.656}, "sites": [["Cu", "18f", 0.0111, 0.2625, 0.1769], ["H", "18f", 0.0239, 0.8574, 0.2943], ["P", "18f", 0.0655, 0.4997, 0.2494], ["O", "18f", 0.0091, 0.6057, 0.7205], ["O", "18f", 0.025, 0.5658, 0.3095], ["O", "18f", 0.0464, 0.1788, 0.7263], ["O", "18f", 0.085, 0.234, 0.3632]], "relaxed_in": "r²SCAN", "starting_structure": "a measured one from the Crystallography Open Database", "slab": {"atoms": 168, "thickness_A": 19.2, "surface_cell": {"a": 10.27, "b": 10.27, "gamma": 102.7}}}, "ground_state": {"method": "r²SCAN", "program": "dft", "energy_above_hull_meV_per_atom": 0, "magnetic_order": "antiferromagnetic"}, "notes_on_the_results": {"notes": ["Those differ slightly, which adds to the error of any difference between the runs, and can by itself fail a check.", "More than 3.5 Å below the face, neighbouring atoms move 0.8 Å against each other as the slab relaxes, so it may no longer be a piece of this crystal. So its figures are unreliable, and none is given as a value.", "The remaining notes are on the crystal's structure and ground state.", "Without a U, the gap in r²SCAN of a compound with moments on an open d shell can be several times too narrow."], "on_the_method": {"known_error": "None applies, since it gives no value."}}, "run_times": {"this_property": ["The learned potential PET-OMat, first guess at the structure, which DFT may not use (84 atoms): 11 s on 4 vCPUs (Intel Xeon).", "The learned potential PET-OMat, screening and relaxations of candidate slabs, 6 runs: from 9 s (at most 96 atoms) to 18 min (at most 200 atoms, 4 faces) on 16 vCPUs, summing to 35 min.", "r²SCAN relaxation in a fixed cell, 10 runs (spin-polarised, cell with vacuum): from 2.6 min (168 atoms, 2 k-points, 9 steps) to 17 min (252 atoms, 6 k-points, 9 steps) on 16 vCPUs, summing to 82 min.", "r²SCAN single point, 24 runs (spin-polarised): from 19 s (84 atoms, 12 k-points) to 18 min (252 atoms, 9 k-points, cell with vacuum) on 16 vCPUs, summing to 85 min.", "r²SCAN single point (252 atoms, 30 k-points, spin-polarised, cell with vacuum): 29 min on 32 vCPUs (Intel Xeon).", "r²SCAN single point with band energies, 6 runs (spin-polarised): from 17 s (84 atoms, 2×2×2 k-mesh, bands at 1 k-point) to 17 min (252 atoms, 9 k-points, bands at 14 k-points, cell with vacuum) on 16 vCPUs, summing to 56 min.", "HSE06 single point with band energies (84 atoms, 4 k-points, bands at 2 k-points, spin-polarised): 2.0 min on 32 vCPUs (Intel Xeon).", "HSE06 single point, 4 runs (168 atoms, spin-polarised, cell with vacuum): from 12 min (2 k-points) to 51 min (4 k-points) on 16 vCPUs (Intel Xeon), summing to 1.8 h.", "HSE06 single point (168 atoms, 4 k-points, spin-polarised, cell with vacuum): 17 min on 32 vCPUs (Intel Xeon).", "r²SCAN relaxation in a fixed cell (168 atoms, 4 k-points, spin-polarised, cell with vacuum, 16 steps): 3.2 h on 16 vCPUs (Intel Xeon).", "Together these used 174 vCPU-hours.", "These runs were for 6 cuts of its faces together."]}}